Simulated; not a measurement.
{"material": "amorphous SiO₂/largely crystalline HfO₂ with an oxide layer of 50% Tm and 50% Zr", "family": "dipole layers between amorphous silica and largely crystalline hafnia", "design": {"dopant": "Tm", "codopant": "Zr", "share": 50}, "added_cations_1e14_per_cm2": {"Tm": 3.63, "Zr": 3.63}, "method": "Learned potentials made this structure. NEP89 quenched the two films, and PET-MAD relaxed them, and then, with every mass set to 25 u, melted the middle of the stack at 5000 K, held it at 3200 K for 4.5 ps, cooled it to 1400 K in 9 ps and then to 100 K, and relaxed it. r²SCAN in our DFT code at 500 eV (PAW, Γ point, dipole correction) then relaxed it for up to 12 steps, towards 0.12 eV/Å. Atoms tagged 0 stayed where the potentials put them, and those tagged 2 moved as one body. The undoped stacks' and crystalline oxides' values were calculated beforehand in our DFT code, with the same PAW files. A threshold shift is the vacuum step of a blank, which is the same stack with a layer of HfO₂, less this stack's. The learned potential is poor for open 4f shells, so it melted Lu in place of Tm, and only the DFT relaxation tells the two apart. There Tm is trivalent, with its 4f electrons held in the core, so their levels are left out of the gap.", "check_against_measurements": "This method missed its check: for six elements, differences between mean shifts were 0.32 V off, where 0.25 was allowed and predicting no change gives 0.44. That supports a large change's direction, and not its size. The other quantities are unchecked. No measured shift was compared for Tm. No measured shift was compared for Zr.", "limits": "There is no silicon channel, gate metal or fixed charge, and the layer was put at the interface by hand. The potentials have no explicit long-range electrostatics. PET-MAD's energies favour large dipoles more than r²SCAN's do, so it probably exaggerates differences between layers. The slab's free faces can set its gap. The melt's height is fixed by an assumed volume for each oxide, which the added thickness mostly repeats.", "note": "This is one small glass. Its step scatters from glass to glass by 0.6 to 1.2 V, depending on the layer, so only the mean of many is a prediction. A state's shares are as our DFT code divides it among the atoms, and another division would give other shares.", "caution": "Some of these results are doubtful; see the notes after them.", "zero_of_the_shifts": "The blank only adds HfO₂ to HfO₂, which should shift nothing, yet its vacuum step lies 0.26 ± 0.05 V from that of the stack with no layer, for an unknown cause. So the zero of these shifts is unsure by about that much, and those from the blank were mostly more negative than the measured ones. This layer's mean shift is negative from the blank and positive from the stack with no layer, so the calculation doesn't show which way it moves a threshold.", "threshold_shift_of_all_cells_V": {"mean": -0.135, "standard_error": 0.071, "cells": 128, "mean_from_the_stack_with_no_layer": 0.13}, "r2SCAN": {"vacuum_step_hafnia_less_silica_eV": -1.27, "slab_gap_eV": 3.94, "highest_filled_state_shares": {"Si": 0.04, "O": 0.95, "Hf": 0.0, "Tm": 0.01, "Zr": 0.0}, "lowest_empty_state_shares": {"Si": 0.01, "O": 0.44, "Hf": 0.49, "Tm": 0.0, "Zr": 0.06}, "threshold_shift_V": -0.257, "largest_force_left_eV_per_angstrom": 0.079, "dopants": {"Tm": {"effective_coordination_number": 5.23, "oxygen_bond_angstrom": 2.203, "share_of_its_oxygens_on_Si": 0.7, "share_of_its_oxygens_on_Hf": 0.55}, "Zr": {"effective_coordination_number": 4.78, "oxygen_bond_angstrom": 2.057, "share_of_its_oxygens_on_Si": 0.27, "share_of_its_oxygens_on_Hf": 0.86}}, "Si_O_Si_bridges": 37, "oxygens_on_one_Si": 23, "O_O_bonds": 0}, "structure_from_the_learned_potentials": {"cell_angstrom": [10.5, 10.5, 29.0], "elements": "Si Si O O Si O Si O Si Si O O O O O O Si O O Si O O Si O O O O O Si O O O O Si O O Si Si O O Si O Si Si O O Si Si O O O O O O Si O O O O O O O Si O O Si O Si Si O O Si O O O Hf Hf O Hf Hf O Hf Hf O O O O O O Hf O O O O O O O O O Hf Hf O O O Hf Hf O O O Hf O O O O Hf O Hf O O Hf Hf O Hf Hf Hf Hf O O O O O Hf O Hf O O O O O Hf O O O Hf O Tm O O Tm Tm O Zr O O O O O Tm O Zr O O Zr Zr O O", "tags": "1010111100011110001000011011000000011001111000111010100111000110000100011122122211121221221112212221211211121222212111221211212111222211212111221111111111111111111111", "positions_angstrom": [[0.61, 6.615, 13.502], [3.743, 7.962, 6.158], [9.401, 6.245, 15.88], [6.683, 7.696, 8.053], [8.361, 6.072, 14.561], [1.194, 7.851, 9.463], [7.971, 9.658, 10.982], [2.712, 5.612, 9.206], [7.82, 4.75, 7.211], [2.595, 2.684, 7.488], [5.491, 1.182, 6.324], [7.359, 10.116, 17.565], [7.099, 4.454, 11.748], [6.992, 9.372, 12.332], [6.911, 9.916, 9.814], [7.615, 5.301, 8.73], [2.109, 6.927, 8.468], [10.08, 1.79, 8.324], [6.121, 6.552, 10.526], [6.416, 6.373, 8.938], [4.412, 10.348, 8.286], [3.906, 3.559, 7.807], [4.159, 0.345, 6.75], [8.545, 0.458, 14.602], [9.155, 8.687, 10.552], [9.396, 4.462, 7.048], [0.6, 1.17, 13.396], [4.767, 0.419, 10.847], [6.806, 7.455, 6.441], [1.114, 6.364, 7.336], [6.284, 1.548, 8.821], [2.072, 2.208, 8.924], [2.573, 7.153, 5.306], [4.028, 4.717, 8.928], [5.128, 5.672, 8.275], [0.088, 8.216, 13.73], [10.04, 7.71, 9.521], [6.64, 1.864, 7.256], [7.368, 5.939, 6.186], [1.76, 6.059, 12.564], [3.679, 2.445, 15.688], [9.691, 5.792, 13.312], [10.139, 1.36, 12.075], [9.496, 8.738, 6.513], [3.752, 9.564, 5.858], [1.523, 3.654, 6.814], [7.364, 5.798, 19.027], [0.555, 2.289, 9.524], [4.672, 4.304, 10.393], [0.493, 5.216, 5.118], [7.998, 4.505, 14.736], [6.892, 3.44, 6.978], [9.207, 2.637, 12.308], [9.544, 8.254, 8.074], [1.056, 6.641, 5.744], [9.667, 6.305, 10.099], [0.503, 1.178, 10.742], [0.067, 3.655, 10.119], [3.296, 7.754, 7.722], [2.926, 1.389, 6.597], [8.011, 1.134, 6.858], [3.132, 2.309, 17.164], [0.901, 2.148, 14.692], [10.473, 7.84, 5.561], [5.292, 7.533, 5.826], [9.605, 1.288, 6.83], [10.063, 10.273, 6.448], [5.518, 0.275, 9.432], [0.107, 3.94, 6.11], [7.954, 8.522, 5.971], [10.096, 2.412, 5.722], [5.704, 5.147, 11.386], [8.173, 7.182, 18.504], [10.472, 9.663, 17.663], [1.997, 3.885, 22.065], [8.716, 0.384, 23.447], [9.634, 4.151, 16.352], [4.715, 7.39, 21.871], [3.47, 0.386, 23.456], [6.13, 2.136, 22.346], [2.449, 2.764, 14.576], [8.807, 9.208, 13.698], [5.307, 5.435, 16.633], [9.967, 3.888, 21.86], [4.026, 9.555, 17.761], [9.966, 0.387, 21.864], [4.766, 2.139, 23.823], [2.103, 8.919, 16.148], [4.715, 0.39, 21.868], [0.883, 5.636, 22.346], [8.51, 2.432, 16.223], [4.251, 9.149, 13.639], [8.58, 5.258, 19.955], [9.964, 7.387, 21.861], [1.996, 7.388, 22.066], [4.574, 3.812, 15.492], [10.014, 2.139, 23.821], [7.574, 9.137, 23.87], [7.573, 5.632, 23.875], [10.397, 0.2, 19.74], [6.13, 9.136, 22.348], [2.312, 3.87, 19.411], [8.994, 8.839, 15.758], [2.323, 2.136, 23.882], [9.902, 7.376, 19.766], [7.312, 0.122, 19.548], [5.938, 9.209, 20.132], [2.324, 9.137, 23.881], [0.803, 8.905, 20.164], [3.468, 7.386, 23.458], [7.245, 0.386, 22.055], [4.716, 3.894, 21.871], [1.995, 0.386, 22.068], [4.225, 0.967, 15.209], [0.883, 2.136, 22.35], [0.279, 2.177, 20.249], [4.065, 9.561, 15.762], [6.108, 6.016, 20.062], [10.015, 9.132, 23.821], [8.719, 7.382, 23.447], [2.03, 5.62, 18.565], [7.572, 2.134, 23.87], [8.968, 3.23, 20.026], [7.237, 8.217, 16.829], [0.882, 9.135, 22.349], [0.327, 7.893, 16.099], [7.246, 3.886, 22.056], [4.883, 5.661, 12.723], [1.186, 4.477, 17.045], [9.011, 1.175, 18.656], [7.242, 7.384, 22.063], [3.468, 3.886, 23.457], [10.014, 5.633, 23.818], [8.718, 3.883, 23.446], [0.725, 5.919, 20.19], [0.574, 1.369, 16.088], [4.765, 5.637, 23.832], [6.109, 1.722, 13.32], [2.322, 5.637, 23.877], [9.146, 0.537, 16.624], [8.764, 9.382, 20.021], [6.971, 4.858, 17.781], [4.767, 9.139, 23.827], [6.128, 5.634, 22.354], [1.755, 0.597, 18.902], [7.896, 2.525, 14.031], [5.999, 9.02, 15.45], [4.261, 6.573, 15.224], [9.205, 4.705, 11.287], [5.649, 7.431, 13.835], [9.012, 0.098, 11.988], [2.1, 9.21, 18.274], [5.698, 7.346, 17.73], [6.898, 6.538, 15.539], [7.244, 2.084, 20.203], [10.485, 3.462, 14.665], [3.944, 5.528, 17.99], [3.102, 5.238, 14.044], [2.906, 7.568, 19.274], [4.851, 7.593, 19.558], [1.343, 6.453, 14.984], [0.64, 7.203, 17.952], [1.466, 2.643, 18.274], [5.271, 0.154, 12.735], [7.886, 7.381, 13.605], [9.829, 3.568, 18.281]]}, "structure_after_r2SCAN": {"cell_angstrom": [10.5, 10.5, 29.0], "elements": "Si Si O O Si O Si O Si Si O O O O O O Si O O Si O O Si O O O O O Si O O O O Si O O Si Si O O Si O Si Si O O Si Si O O O O O O Si O O O O O O O Si O O Si O Si Si O O Si O O O Hf Hf O Hf Hf O Hf Hf O O O O O O Hf O O O O O O O O O Hf Hf O O O Hf Hf O O O Hf O O O O Hf O Hf O O Hf Hf O Hf Hf Hf Hf O O O O O Hf O Hf O O O O O Hf O O O Hf O Tm O O Tm Tm O Zr O O O O O Tm O Zr O O Zr Zr O O", "tags": "1010111100011110001000011011000000011001111000111010100111000110000100011122122211121221221112212221211211121222212111221211212111222211212111221111111111111111111111", "positions_angstrom": [[0.613, 6.427, 13.392], [3.743, 7.962, 6.158], [9.434, 6.04, 15.781], [6.683, 7.696, 8.053], [8.375, 5.893, 14.472], [1.196, 7.861, 9.456], [7.911, 9.584, 10.96], [2.72, 5.62, 9.21], [7.82, 4.75, 7.211], [2.595, 2.684, 7.488], [5.491, 1.182, 6.324], [7.416, 9.912, 17.471], [7.081, 4.361, 11.699], [6.959, 9.249, 12.303], [6.877, 9.888, 9.788], [7.615, 5.301, 8.73], [2.109, 6.927, 8.468], [10.08, 1.79, 8.324], [6.112, 6.502, 10.532], [6.416, 6.373, 8.938], [4.412, 10.348, 8.286], [3.906, 3.559, 7.807], [4.159, 0.345, 6.75], [8.626, 0.28, 14.526], [9.092, 8.596, 10.545], [9.396, 4.462, 7.048], [0.579, 1.039, 13.31], [4.738, 0.416, 10.83], [6.806, 7.455, 6.441], [1.114, 6.364, 7.336], [6.284, 1.548, 8.821], [2.072, 2.208, 8.924], [2.573, 7.153, 5.306], [4.028, 4.717, 8.928], [5.128, 5.672, 8.275], [0.085, 8.023, 13.6], [10.044, 7.686, 9.51], [6.64, 1.864, 7.256], [7.368, 5.939, 6.186], [1.738, 5.847, 12.441], [3.677, 2.242, 15.416], [9.695, 5.586, 13.249], [10.12, 1.251, 11.991], [9.496, 8.738, 6.513], [3.752, 9.564, 5.858], [1.523, 3.654, 6.814], [7.56, 5.503, 18.845], [0.572, 2.248, 9.513], [4.675, 4.228, 10.35], [0.493, 5.216, 5.118], [7.916, 4.348, 14.688], [6.892, 3.44, 6.978], [9.222, 2.55, 12.201], [9.544, 8.254, 8.074], [1.056, 6.641, 5.744], [9.716, 6.259, 10.052], [0.505, 1.088, 10.675], [0.129, 3.624, 10.108], [3.296, 7.754, 7.722], [2.926, 1.389, 6.597], [8.011, 1.134, 6.858], [3.206, 1.931, 16.891], [0.843, 2.015, 14.609], [10.473, 7.84, 5.561], [5.292, 7.533, 5.826], [9.605, 1.288, 6.83], [10.063, 10.273, 6.448], [5.508, 0.277, 9.429], [0.107, 3.94, 6.11], [7.954, 8.522, 5.971], [10.096, 2.412, 5.722], [5.699, 5.058, 11.338], [8.306, 6.923, 18.366], [10.534, 9.374, 17.485], [2.204, 3.523, 21.908], [8.923, 0.022, 23.29], [9.524, 3.942, 16.351], [4.922, 7.027, 21.714], [3.676, 0.024, 23.299], [6.337, 1.773, 22.189], [2.368, 2.686, 14.447], [8.816, 9.026, 13.586], [5.44, 5.162, 16.428], [10.174, 3.526, 21.704], [4.094, 9.343, 17.535], [10.173, 0.024, 21.707], [4.972, 1.777, 23.666], [2.139, 8.673, 15.984], [4.922, 0.027, 21.712], [1.09, 5.274, 22.189], [8.461, 2.198, 16.194], [4.258, 8.918, 13.513], [8.769, 4.953, 19.789], [10.171, 7.025, 21.704], [2.203, 7.026, 21.909], [4.625, 3.561, 15.262], [10.221, 1.776, 23.664], [7.781, 8.775, 23.713], [7.78, 5.27, 23.718], [10.544, -0.138, 19.581], [6.337, 8.774, 22.191], [2.436, 3.513, 19.179], [8.964, 8.621, 15.638], [2.53, 1.774, 23.725], [10.068, 7.028, 19.615], [7.441, -0.191, 19.461], [6.11, 8.829, 19.987], [2.531, 8.774, 23.724], [0.978, 8.568, 20.005], [3.675, 7.024, 23.301], [7.452, 0.024, 21.898], [4.922, 3.531, 21.714], [2.202, 0.024, 21.911], [4.144, 0.791, 14.744], [1.09, 1.773, 22.193], [0.441, 1.827, 20.102], [4.013, 9.399, 15.554], [6.294, 5.617, 19.887], [10.222, 8.77, 23.664], [8.926, 7.02, 23.29], [2.167, 5.271, 18.356], [7.779, 1.771, 23.712], [9.119, 2.881, 19.912], [7.216, 8.029, 16.736], [1.089, 8.773, 22.192], [0.311, 7.685, 16.007], [7.453, 3.524, 21.899], [4.857, 5.538, 12.652], [1.224, 4.198, 16.893], [9.124, 0.895, 18.595], [7.449, 7.022, 21.906], [3.675, 3.524, 23.3], [10.221, 5.271, 23.661], [8.925, 3.521, 23.288], [0.915, 5.578, 20.019], [0.594, 1.214, 16.012], [4.972, 5.274, 23.676], [6.228, 1.547, 13.205], [2.529, 5.274, 23.72], [9.163, 0.314, 16.53], [8.918, 9.054, 19.873], [7.271, 4.601, 17.53], [4.974, 8.776, 23.67], [6.335, 5.271, 22.197], [1.864, 0.263, 18.696], [7.973, 2.362, 13.972], [5.959, 8.838, 15.389], [4.343, 6.326, 15.14], [9.187, 4.63, 11.202], [5.684, 7.294, 13.707], [8.963, 0.032, 11.922], [2.238, 8.871, 18.105], [5.795, 6.995, 17.647], [6.947, 6.416, 15.416], [7.352, 1.76, 20.103], [10.323, 3.247, 14.617], [4.084, 5.095, 17.775], [3.093, 5.072, 13.95], [3.102, 7.214, 19.048], [5.009, 7.202, 19.491], [1.365, 6.271, 14.861], [0.772, 6.928, 17.811], [1.554, 2.298, 18.054], [5.171, 0.098, 12.721], [7.923, 7.194, 13.473], [9.951, 3.241, 18.18]]}, "notes_on_the_results": {"known_limit": "Where our DFT code holds a lanthanide's 4f shell in the core, it uses pslibrary's PAW files with an added f projector. That projector was set by agreement with VASP, so a repeat in VASP isn't wholly independent. "}, "run_times": ["melt and quench of 2 cells with the learned potential PET-MAD, 64 runs (166 atoms): 2,627 to 6,850 s each on 4 vCPUs (AMD EPYC, Intel Xeon).", "r²SCAN relaxation in our DFT code, 128 runs (166 atoms): 137 to 1,995 s each on 16 vCPUs (AMD EPYC, Intel Xeon).", "HSE06 single point in our DFT code, 4 runs (166 atoms): 693 to 1,357 s each on 16 vCPUs (AMD EPYC, Intel Xeon)."]}